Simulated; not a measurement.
{"formula": "Ba8In2Ge", "space_group": "C2/m", "property": "Bader charges", "method": {"name": "r²SCAN, with Bader's analysis of the density", "program": "our DFT code", "known_error": "In our tests on over 100 crystals, our DFT code's and VASP's mean charges of an element differed by 0.01 e in the median, and by about 0.3 e at most, in perchlorates, where our DFT code's match a calculation with all the electrons."}, "notes": ["Sites are numbered by element in the order of the structure's list, and are given only where an element's atoms differ by 0.05 e or more.", "A Bader charge is not an oxidation state: in a salt it's usually smaller, and in an alloy it also counts how the atoms share the space.", "Our own script averages the atoms' charges, and gives any maximum of the density on a bond between two like atoms of a non-metal or metalloid to those atoms.", "Electrons between the atoms, as in an electride, count as an atom's unless the density has a maximum there."], "caution": "The crystal's structure or ground state is in some doubt; see the notes after the results.", "structure": {"cell": {"a": 21.249, "b": 5.99, "c": 8.266, "beta": 108.64}, "sites": [["Ba", "4i", 0.0964, 0, 0.4198], ["Ba", "4i", 0.1577, 0, 0.9492], ["Ba", "4i", 0.2904, 0, 0.7026], ["Ba", "4i", 0.4754, 0, 0.2032], ["In", "4i", 0.3188, 0, 0.3014], ["Ge", "2a", 0, 0, 0]], "relaxed_in": "r²SCAN", "starting_structure": "a calculated one from the Alexandria database"}, "values": {"mean_charges_e": {"Ba": 0.87, "In": -2.29, "Ge": -2.36}, "charges_of_unlike_sites_e": {"Ba1": 0.78, "Ba2": 0.97, "Ba3": 0.83, "Ba4": 0.9}, "mean_basin_volumes_Å3": {"Ba": 38.8, "In": 65.3, "Ge": 57.5}}, "ground_state": {"method": "r²SCAN", "program": "our DFT code", "energy_above_hull_meV_per_atom": 30, "magnetic_order": "ferromagnetic", "kind_of_order_is_decided_in_this_method": false}, "notes_on_the_results": {"notes": ["The remaining notes are on the crystal's structure and ground state.", "The magnetic order is undecided, since a rougher run with opposed spins, which are slight within the atomic spheres, ended near or below parallel spins and wasn't followed up. DFT often gives a metal weak moments that the real one lacks, so this one's may not be real."]}, "run_times": {"this_property": ["Our DFT code, r²SCAN single point with Bader charges (11 atoms, 240 k-points, spin-polarised): 93 s on 16 vCPUs (AMD EPYC)."]}}